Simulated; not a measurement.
{"formula": "GeAs2Se4", "space_group": "R-3m", "property": "spin–orbit splittings at the band edges", "method": {"name": "r²SCAN with spin–orbit coupling", "program": "dft", "known_error": "In our tests on 11 semiconductors with no atom heavier than tellurium, r²SCAN's split-off energies were typically 5% under the measured ones (in Carrier and Wei, arXiv:cond-mat/0403409), while its gaps are usually too narrow, and its spin splittings have had only one test against measurement (Sakano et al., arXiv:1205.3005)."}, "notes": ["The bands, and so the gap, were made self-consistent with spin–orbit coupling, with no atom moved.", "The crystal has an inversion, which with time reversal keeps every level twofold, so no band's spins are split.", "Coordinates of k are in the reciprocal axes of the conventional cell."], "caution": "The crystal's structure or ground state is in some doubt; see the notes after the results.", "structure": {"cell": {"a": 3.82, "c": 37.699}, "sites": [["Ge", "3a", 0, 0, 0], ["As", "6c", 0, 0, 0.4239], ["Se", "6c", 0, 0, 0.1282], ["Se", "6c", 0, 0, 0.2896]], "relaxed_in": "r²SCAN+rVV10", "starting_structure": "a calculated one, made by putting other elements into a structure from the Materials Project or the Crystallography Open Database and relaxing it with the learned potential PET-OMat"}, "values": {"r²SCAN_gap_without_the_coupling_eV": 0.64, "r²SCAN_gap_with_the_coupling_eV": 0.57, "valence_top_at": "near k = (0.21, 0, 1.01)", "conduction_bottom_at": "zone-boundary point k = (0, 0, 1.5)", "valence_spin_splitting_meV": 0, "valence_spin_splitting_coefficient_α_eV_Å": 0, "conduction_spin_splitting_meV": 0, "conduction_spin_splitting_coefficient_α_eV_Å": 0}, "ground_state": {"method": "r²SCAN+rVV10", "program": "dft", "energy_above_hull_meV_per_atom": 73, "magnetic_order": "none"}, "notes_on_the_results": {"notes": ["Without the coupling, neither edge is a threefold level that lies clear of the other bands, so no split-off energy is given.", "The remaining notes are on the crystal's structure and ground state.", "At its size, the gap in r²SCAN+rVV10 is typically 20 to 40% too narrow, by our tests, and can be under half the real one."]}, "run_times": {"this_property": ["r²SCAN single point, 2 runs (7 atoms): 3 s (100 k-points) and 5 s (256 k-points) on 4 vCPUs (AMD EPYC).", "r²SCAN single point with band energies, 3 runs (7 atoms, 128 k-points): from 3 s (bands at 11 k-points) to 8 s (bands at 89 k-points) on 4 vCPUs (AMD EPYC), summing to 16 s.", "r²SCAN+SOC single point with band energies (7 atoms, 98 k-points, with a search for the band edges): 79 s on 16 vCPUs (AMD EPYC).", "Together these used 23 vCPU-minutes."]}}